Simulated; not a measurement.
{"series": "A free film of a compound in the phase cubic P-43m (the rhombohedral R3m phase before any strain) with (111) faces, 5 layers of cations thick, at +3% biaxial strain, bare", "what_changes": "the compound", "about": "These values are gathered from the members' own records, and the series may have further members that aren't given here. A pair of members is compared in the methods that have both. The methods disagree on it if two put it in opposite orders, each by more than any stated margin, and it's otherwise too close to tell if one is within that margin. Signs are counted likewise. A percentage is null where the mean size is within the margin. Agreement between methods doesn't show that they're right.", "quantities": [{"quantity": "the mean surface energy of its two faces, in J/m²", "methods_and_checks": ["Single points, in VASP unless another code is named, on r²SCAN+rVV10 structures that the learned potential PET-MAD searched, at 0 K with static nuclei. One-shot HSE06 is HSE06's energy and levels on r²SCAN+rVV10's orbitals, without self-consistency. r²SCAN+rVV10's bare surface energies, as means over Wulff shapes, against 17 measured on oxides, nearly all by calorimetry on powders: 28% off on average (our mark is 25%), and 7 are too large in size; the changes between them are 79% off (mark 50%), and 37 of 49 go the right way. This missed our marks. The measurements disagree too: monoclinic ZrO2 has 3.45 J/m² by its heat of solution (Radha et al., 2009), and 1.93 by that of adsorbing water (Drazin and Castro, 2015). r²SCAN+rVV10's shifts of the outer atoms, against 18 from diffraction on TiO2, Al2O3, MgO and ZnO: 64% off on average (our mark is 40%), and 12 are too large in size; 16 of 18 have the right sign. This missed our marks. A search with twice the effort, from another seed, found a lower form, by over 0.02 J/m², in 0 of 40 bare films that keep their phase. The largest gain was 0.00 J/m², or 0% of their mean surface energy. The records give the forms so found, but a film with no such start may have missed as much."], "members": [{"member": "HfO2", "note": "It keeps its phase only while its symmetry is held.", "r²SCAN+rVV10": 1.726, "r²SCAN": 1.486, "PBEsol": 1.413, "LDA": 1.651, "one-shot HSE06": 1.382}, {"member": "ZrO2", "note": "It keeps its phase only while its symmetry is held.", "r²SCAN+rVV10": 1.601, "r²SCAN": 1.379, "PBEsol": 1.34, "LDA": 1.57, "one-shot HSE06": 1.315}], "agreement": {"margin": 0.02, "all methods": {"on_each_member's_sign": {"agree": 2, "disagree": 0}, "on_each_pair's_order": {"agree": 1, "disagree": 0}}, "r²SCAN against r²SCAN+rVV10": {"on_each_member's_sign": {"agree": 2, "disagree": 0}, "on_each_pair's_order": {"agree": 1, "disagree": 0}, "mean_difference": -0.231, "mean_absolute_difference_as_percent_of_the_mean_size": 13.9, "mean_absolute_difference_in_changes_between_members_as_percent_of_their_mean_size": 14.4}, "PBEsol against r²SCAN+rVV10": {"on_each_member's_sign": {"agree": 2, "disagree": 0}, "on_each_pair's_order": {"agree": 1, "disagree": 0}, "mean_difference": -0.287, "mean_absolute_difference_as_percent_of_the_mean_size": 17.3, "mean_absolute_difference_in_changes_between_members_as_percent_of_their_mean_size": 41.6}, "LDA against r²SCAN+rVV10": {"on_each_member's_sign": {"agree": 2, "disagree": 0}, "on_each_pair's_order": {"agree": 1, "disagree": 0}, "mean_difference": -0.053, "mean_absolute_difference_as_percent_of_the_mean_size": 3.2, "mean_absolute_difference_in_changes_between_members_as_percent_of_their_mean_size": 35.2}, "one-shot HSE06 against r²SCAN+rVV10": {"on_each_member's_sign": {"agree": 2, "disagree": 0}, "on_each_pair's_order": {"agree": 1, "disagree": 0}, "mean_difference": -0.315, "mean_absolute_difference_as_percent_of_the_mean_size": 18.9, "mean_absolute_difference_in_changes_between_members_as_percent_of_their_mean_size": 46.4}}}, {"quantity": "the film's energy over the compound's usual crystal, in meV per cation", "methods_and_checks": ["Single points, in VASP unless another code is named, on r²SCAN+rVV10 structures that the learned potential PET-MAD searched, at 0 K with static nuclei. One-shot HSE06 is HSE06's energy and levels on r²SCAN+rVV10's orbitals, without self-consistency. r²SCAN+rVV10's bare surface energies, as means over Wulff shapes, against 17 measured on oxides, nearly all by calorimetry on powders: 28% off on average (our mark is 25%), and 7 are too large in size; the changes between them are 79% off (mark 50%), and 37 of 49 go the right way. This missed our marks. The measurements disagree too: monoclinic ZrO2 has 3.45 J/m² by its heat of solution (Radha et al., 2009), and 1.93 by that of adsorbing water (Drazin and Castro, 2015). r²SCAN+rVV10's shifts of the outer atoms, against 18 from diffraction on TiO2, Al2O3, MgO and ZnO: 64% off on average (our mark is 40%), and 12 are too large in size; 16 of 18 have the right sign. This missed our marks. A search with twice the effort, from another seed, found a lower form, by over 0.02 J/m², in 0 of 40 bare films that keep their phase. The largest gain was 0.00 J/m², or 0% of their mean surface energy. The records give the forms so found, but a film with no such start may have missed as much."], "members": [{"member": "HfO2", "note": "It keeps its phase only while its symmetry is held.", "r²SCAN+rVV10": 710.1, "r²SCAN": 654.6, "PBEsol": 618.7, "LDA": 690.5, "one-shot HSE06": 638.0}, {"member": "ZrO2", "note": "It keeps its phase only while its symmetry is held.", "r²SCAN+rVV10": 615.8, "r²SCAN": 564.9, "PBEsol": 556.0, "LDA": 618.1, "one-shot HSE06": 574.0}], "agreement": {"margin": 3.0, "all methods": {"on_each_member's_sign": {"agree": 2, "disagree": 0}, "on_each_pair's_order": {"agree": 1, "disagree": 0}}, "r²SCAN against r²SCAN+rVV10": {"on_each_member's_sign": {"agree": 2, "disagree": 0}, "on_each_pair's_order": {"agree": 1, "disagree": 0}, "mean_difference": -53.2, "mean_absolute_difference_as_percent_of_the_mean_size": 8.0, "mean_absolute_difference_in_changes_between_members_as_percent_of_their_mean_size": 4.9}, "PBEsol against r²SCAN+rVV10": {"on_each_member's_sign": {"agree": 2, "disagree": 0}, "on_each_pair's_order": {"agree": 1, "disagree": 0}, "mean_difference": -75.6, "mean_absolute_difference_as_percent_of_the_mean_size": 11.4, "mean_absolute_difference_in_changes_between_members_as_percent_of_their_mean_size": 33.5}, "LDA against r²SCAN+rVV10": {"on_each_member's_sign": {"agree": 2, "disagree": 0}, "on_each_pair's_order": {"agree": 1, "disagree": 0}, "mean_difference": -8.65, "mean_absolute_difference_as_percent_of_the_mean_size": 1.7, "mean_absolute_difference_in_changes_between_members_as_percent_of_their_mean_size": 23.2}, "one-shot HSE06 against r²SCAN+rVV10": {"on_each_member's_sign": {"agree": 2, "disagree": 0}, "on_each_pair's_order": {"agree": 1, "disagree": 0}, "mean_difference": -56.9, "mean_absolute_difference_as_percent_of_the_mean_size": 8.6, "mean_absolute_difference_in_changes_between_members_as_percent_of_their_mean_size": 32.1}}}, {"quantity": "the film's gap, in eV", "methods_and_checks": ["Single points, in VASP unless another code is named, on r²SCAN+rVV10 structures that the learned potential PET-MAD searched, at 0 K with static nuclei. One-shot HSE06 is HSE06's energy and levels on r²SCAN+rVV10's orbitals, without self-consistency. The crystals' ionisation energies in HSE06, one-shot or self-consistent, against 9 from photoemission on oxides and GaN: 7% off on average (our mark is 10%), and 3 are too large in size; the changes between them are 71% off (mark 50%), and 24 of 27 go the right way. This missed our marks. A search with twice the effort, from another seed, found a lower form, by over 0.02 J/m², in 0 of 40 bare films that keep their phase. The largest gain was 0.00 J/m², or 0% of their mean surface energy. The records give the forms so found, but a film with no such start may have missed as much. One-shot gaps are wider than self-consistent ones by 10% in TiO2, 32% in CeO2, and within 5% of them in our other compounds that had both."], "members": [{"member": "HfO2", "note": "It keeps its phase only while its symmetry is held.", "r²SCAN+rVV10": 4.21, "one-shot HSE06": 5.47}, {"member": "ZrO2", "note": "It keeps its phase only while its symmetry is held.", "r²SCAN+rVV10": 3.86, "one-shot HSE06": 5.14}], "agreement": {"margin": 0.05, "one-shot HSE06 against r²SCAN+rVV10": {"on_each_member's_sign": {"agree": 2, "disagree": 0}, "on_each_pair's_order": {"agree": 1, "disagree": 0}, "mean_difference": 1.27, "mean_absolute_difference_as_percent_of_the_mean_size": 31.5, "mean_absolute_difference_in_changes_between_members_as_percent_of_their_mean_size": 5.7}}}, {"quantity": "the crystal's ionisation energy through the film's faces, as their mean, in eV", "methods_and_checks": ["Single points, in VASP unless another code is named, on r²SCAN+rVV10 structures that the learned potential PET-MAD searched, at 0 K with static nuclei. One-shot HSE06 is HSE06's energy and levels on r²SCAN+rVV10's orbitals, without self-consistency. The crystals' ionisation energies in HSE06, one-shot or self-consistent, against 9 from photoemission on oxides and GaN: 7% off on average (our mark is 10%), and 3 are too large in size; the changes between them are 71% off (mark 50%), and 24 of 27 go the right way. This missed our marks. A search with twice the effort, from another seed, found a lower form, by over 0.02 J/m², in 0 of 40 bare films that keep their phase. The largest gain was 0.00 J/m², or 0% of their mean surface energy. The records give the forms so found, but a film with no such start may have missed as much. One-shot gaps are wider than self-consistent ones by 10% in TiO2, 32% in CeO2, and within 5% of them in our other compounds that had both."], "members": [{"member": "HfO2", "note": "It keeps its phase only while its symmetry is held.", "r²SCAN+rVV10": 7.42, "one-shot HSE06": 8.13}, {"member": "ZrO2", "note": "It keeps its phase only while its symmetry is held.", "r²SCAN+rVV10": 7.33, "one-shot HSE06": 8.04}], "agreement": {"margin": 0.05, "one-shot HSE06 against r²SCAN+rVV10": {"on_each_member's_sign": {"agree": 2, "disagree": 0}, "on_each_pair's_order": {"agree": 1, "disagree": 0}, "mean_difference": 0.71, "mean_absolute_difference_as_percent_of_the_mean_size": 9.6, "mean_absolute_difference_in_changes_between_members_as_percent_of_their_mean_size": 0.0}}}, {"quantity": "the mean surface stress, in N/m", "methods_and_checks": ["Single points, in VASP unless another code is named, on r²SCAN+rVV10 structures that the learned potential PET-MAD searched, at 0 K with static nuclei. One-shot HSE06 is HSE06's energy and levels on r²SCAN+rVV10's orbitals, without self-consistency. It hasn't been checked against measurements. A search with twice the effort, from another seed, found a lower form, by over 0.02 J/m², in 0 of 40 bare films that keep their phase. The largest gain was 0.00 J/m², or 0% of their mean surface energy. The records give the forms so found, but a film with no such start may have missed as much."], "members": [{"member": "HfO2", "note": "It keeps its phase only while its symmetry is held.", "r²SCAN+rVV10": 5.39}, {"member": "ZrO2", "note": "It keeps its phase only while its symmetry is held.", "r²SCAN+rVV10": 4.8}]}, {"quantity": "the vacuum's level beside the polarisation's negative face, over that beside its positive one, in eV", "methods_and_checks": ["Single points, in VASP unless another code is named, on r²SCAN+rVV10 structures that the learned potential PET-MAD searched, at 0 K with static nuclei. One-shot HSE06 is HSE06's energy and levels on r²SCAN+rVV10's orbitals, without self-consistency. It hasn't been checked against measurements. A search with twice the effort, from another seed, found a lower form, by over 0.02 J/m², in 0 of 40 bare films that keep their phase. The largest gain was 0.00 J/m², or 0% of their mean surface energy. The records give the forms so found, but a film with no such start may have missed as much."], "members": [{"member": "HfO2", "note": "It keeps its phase only while its symmetry is held.", "r²SCAN+rVV10": -0.04, "r²SCAN": -0.04, "PBEsol": -0.06, "LDA": -0.06}, {"member": "ZrO2", "note": "It keeps its phase only while its symmetry is held.", "r²SCAN+rVV10": -0.09, "r²SCAN": -0.09, "PBEsol": -0.09, "LDA": -0.09}], "agreement": {"margin": 0.05, "all methods": {"on_each_member's_sign": {"agree": 1, "disagree": 0, "too_close_to_tell": 1}, "on_each_pair's_order": {"agree": 0, "disagree": 0, "too_close_to_tell": 1}}, "r²SCAN against r²SCAN+rVV10": {"on_each_member's_sign": {"agree": 1, "disagree": 0, "too_close_to_tell": 1}, "on_each_pair's_order": {"agree": 0, "disagree": 0, "too_close_to_tell": 1}, "mean_difference": 0.0, "mean_absolute_difference_as_percent_of_the_mean_size": 0.0, "mean_absolute_difference_in_changes_between_members_as_percent_of_their_mean_size": null}, "PBEsol against r²SCAN+rVV10": {"on_each_member's_sign": {"agree": 1, "disagree": 0, "too_close_to_tell": 1}, "on_each_pair's_order": {"agree": 0, "disagree": 0, "too_close_to_tell": 1}, "mean_difference": -0.01, "mean_absolute_difference_as_percent_of_the_mean_size": 15.4, "mean_absolute_difference_in_changes_between_members_as_percent_of_their_mean_size": null}, "LDA against r²SCAN+rVV10": {"on_each_member's_sign": {"agree": 1, "disagree": 0, "too_close_to_tell": 1}, "on_each_pair's_order": {"agree": 0, "disagree": 0, "too_close_to_tell": 1}, "mean_difference": -0.01, "mean_absolute_difference_as_percent_of_the_mean_size": 15.4, "mean_absolute_difference_in_changes_between_members_as_percent_of_their_mean_size": null}}}]}